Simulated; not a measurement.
{"material": "Pd₅B₂ on AlGaAs₂(001)", "family": "metallic compounds on III–V and II–VI semiconductors", "design": {"semiconductor": "AlGaAs2", "face": "(001)", "contact": "Pd5B2"}, "name": "Pd₅B₂ on AlGaAs₂(001)", "semiconductor": "AlGaAs2", "semiconductor_face": "(001)", "contact": "Pd5B2", "contact_structure": "relaxed from COD 1525620", "contact_space_group": "C2/c", "spin": "none, so any magnetic order is left out", "terminating_element": null, "segregated_element": null, "method": "Periodic cells of alternating semiconductor and contact, each with two interfaces and its own orientation of the contact, which takes the strain. The learned potential PET-MAD chose each cell's endings and arrangement. Our DFT code then relaxed all but the semiconductor's middle in r²SCAN (PAW, 480 eV). A barrier joins r²SCAN's Fermi level to the bulk's HSE06 band edges through the electrostatic potential in that middle, with spin–orbit coupling in the valence edge. It and the interface energy are means of the cell's two interfaces. The interface energy is against the bulk semiconductor and the strained contact, whose strain energy is the learned potential's, at the chemical potentials given, which are in the middle of any range that is left free, and against the pure element for any added atoms. That with no reservoir has each cell at the potentials that favour it least, of those that the two crystals allow with the difference between the two mixed elements held as given. A relaxation has settled once its forces are under 0.12 eV/Å and the next step promises under 0.03 eV, or once they are under 0.35 eV/Å and two steps have gained under 0.03 eV.", "check_against_measurements": {"summary": "This method failed its comparison with measurements on such contacts. Against 47 published barriers of cleanly laid contacts on III–V crystals, nearly all pure metals and two on an antimony-covered face, it was 0.30 eV off (root mean square), and 0.19 eV too low on average. The difference between two contacts on one crystal was 0.22 eV off, which is worse than the 0.17 eV of predicting none, though the difference between two semiconductors under one metal did beat that. These compounds, the ordered alloys and interface energies are unchecked. So these values are this method's, and aren't known to be a real contact's.", "properties": {}}, "notes": ["arsenic's chemical potential is against its layers as r²SCAN relaxed them, which lie much further apart than in grey arsenic", "every interface is clean and at 0 K; the search lets the outer 3 to 4 Å of each crystal mix, which for a reactive metal can take up most or all of the contact, as that may be only 11 Å thick", "the search is short and can miss the lowest arrangement, and the barriers have no image lowering or band bending", "the k-mesh is shifted to leave out the zone's centre, so states at a band's very edge aren't sampled; a negative barrier means that the Fermi level lies in the band, and its size is rough", "VASP supplied the band edges' small steps from the k-mesh to the true extrema, and the spin–orbit shift", "the two mixed elements' chemical potentials differ as the energies of formation of AlAs and GaAs do, or as nearly as the contact allows", "AlGaAs₂ is an ordered crystal, which stands for the alloy with equal parts", "a parent compound's calculated gap is 0.2 to 0.4 eV too narrow, so this crystal's is probably narrower than the real alloy's"], "caution": "Some of these results are doubtful; see the notes after them.", "electron_barrier_eV": 1.02, "hole_barrier_eV": 0.72, "hse06_band_gap_eV": 1.74, "interface_energy_J_per_m2": 0.62, "interface_energy_with_no_reservoir_J_per_m2": 1.01, "values_are": "means over the cells", "cells_without_a_result": 0, "barrier_standard_error_eV": 0.07, "barrier_standard_error_is": "from the 0.14 eV by which such a contact's cells usually scatter", "chemical_potentials_against_the_elements_eV": {"Al": -0.79, "Ga": -0.45, "As": -0.45, "Pd": -0.19, "B": -0.47}, "cells": [{"contact_face": "(110)", "contact_strains_percent": [3.6, -3.4], "area_angstrom2": 112.8, "formula": "Al28As49B26Ga28Pd78", "electron_barrier_eV": 1.05, "hole_barrier_eV": 0.69, "interface_energy_J_per_m2": 0.65, "depth_of_the_deepest_atom_whose_bonding_differs_from_the_bulks_angstrom": 4.2, "k_mesh": [4, 2, 1], "largest_force_eV_per_angstrom": 0.092, "relaxation_settled": true, "thickest_mixed_layer_angstrom": 1.5, "contact_atoms": 104, "contact_atoms_over_3.6_angstrom_from_the_semiconductors": 57, "structure_from_the_learned_potential": {"lattice_angstrom": [[-8.029, -4.015, 0.0], [4.015, -12.044, 0.0], [0.832, 0.245, 32.736]], "species": ["Pd", "Pd", "Pd", "B", "B", "B", "Pd", "Pd", "Pd", "Pd", "Pd", "B", "Pd", "Pd", "B", "B", "Pd", "Pd", "Pd", "Pd", "Pd", "Pd", "Pd", "Pd", "B", "Pd", "Pd", "B", "Pd", "Pd", "Al", "Pd", "Pd", "Al", "Al", "Al", "Al", "Al", "Al", "Pd", "As", "As", "As", "As", "As", "As", "As", "Ga", "Ga", "Ga", "Ga", "Ga", "Ga", "Ga", "As", "As", "As", "As", "As", "As", "As", "Al", "Al", "Al", "Al", "Al", "Al", "Al", "As", "As", "As", "As", "As", "As", "As", "Ga", "Ga", "Ga", "Ga", "Ga", "Ga", "Ga", "As", "As", "As", "As", "As", "As", "As", "Al", "Al", "Al", "Al", "Al", "Al", "Al", "As", "As", "As", "As", "As", "As", "As", "Ga", "Ga", "Ga", "Ga", "Ga", "Ga", "Ga", "As", "As", "As", "As", "As", "As", "As", "Al", "Al", "Al", "Al", "Al", "Al", "Al", "As", "As", "As", "As", "As", "As", "As", "Pd", "Ga", "Ga", "Ga", "Pd", "Ga", "Ga", "Pd", "Ga", "Pd", "Pd", "Ga", "Pd", "Pd", "Pd", "Pd", "Pd", "Pd", "Pd", "Pd", "Pd", "Pd", "B", "B", "Pd", "Pd", "B", "Pd", "Pd", "Pd", "B", "B", "B", "Pd", "Pd", "Pd", "Pd", "Pd", "Pd", "B", "B", "B", "Pd", "Pd", "Pd", "Pd", "Pd", "Pd", "B", "B", "B", "Pd", "Pd", "Pd", "Pd", "Pd", "Pd", "Pd", "Pd", "Pd", "Pd", "Pd", "Pd", "B", "B", "B", "Pd", "Pd", "Pd", "Pd", "Pd", "Pd", "B", "B", "B", "Pd", "Pd", "Pd"], "cartesian_positions_angstrom": [[-1.471, -11.662, -14.006], [-6.863, -5.022, -13.962], [-0.064, -6.34, -13.913], [0.988, -8.354, -13.917], [-5.646, -7.151, -13.854], [-0.386, -13.689, -13.886], [-4.808, -13.441, -13.591], [-3.44, -8.043, -13.491], [-1.951, -2.711, -13.285], [-3.844, -10.769, -13.003], [-2.438, -5.427, -12.975], [-3.438, -15.056, -13.04], [-4.675, -3.548, -12.965], [2.847, -12.146, -12.819], [-0.552, -4.36, -12.784], [-2.037, -9.718, -12.816], [0.575, -10.209, -12.811], [-6.118, -8.812, -12.588], [-4.951, -6.231, -11.96], [-2.569, -13.364, -12.009], [0.154, -13.039, -11.923], [1.703, -7.644, -11.878], [-1.124, -8.112, -11.809], [0.249, -2.785, -11.476], [1.445, -11.479, -11.42], [-6.89, -4.039, -11.185], [-0.456, -5.511, -11.031], [-4.858, -4.274, -11.072], [-1.649, -10.801, -11.036], [-3.79, -8.899, -10.863], [-4.046, -11.76, -10.713], [-2.907, -3.847, -10.691], [3.001, -10.15, -10.758], [-1.672, -1.558, -10.595], [-2.709, -6.572, -10.593], [0.642, -9.335, -10.402], [1.888, -5.787, -10.153], [-1.87, -14.163, -9.863], [-5.919, -6.026, -9.738], [0.979, -11.821, -9.429], [-3.75, -2.178, -8.745], [-4.146, -10.009, -8.616], [-0.087, -5.938, -8.609], [-0.04, -1.993, -8.619], [-3.951, -14.049, -8.542], [-0.736, -9.996, -8.5], [-3.888, -6.114, -8.418], [-0.039, -7.978, -7.203], [-0.016, -4.003, -7.15], [-4.048, -12.045, -7.145], [0.027, -0.0, -7.124], [-3.92, -4.036, -7.053], [-4.022, -8.08, -7.002], [0.01, -11.944, -7.052], [1.972, -8.028, -5.718], [-6.063, -8.034, -5.664], [-5.991, -4.007, -5.694], [-2.032, -12.059, -5.693], [-1.99, -8.03, -5.646], [-1.952, -4.005, -5.638], [2.038, -12.042, -5.672], [2.007, -10.037, -4.256], [-6.022, -10.037, -4.256], [-6.022, -6.022, -4.256], [-2.007, -14.051, -4.256], [-2.007, -10.037, -4.256], [-2.007, -6.022, -4.256], [-2.007, -2.007, -4.256], [-4.015, -14.051, -2.844], [-4.015, -10.037, -2.844], [-4.015, -6.022, -2.844], [-4.015, -2.007, -2.844], [0.0, -10.037, -2.844], [0.0, -6.022, -2.844], [0.0, -2.007, -2.844], [-4.015, -12.044, -1.422], [-4.015, -8.029, -1.422], [-4.015, -4.015, -1.422], [0.0, -12.044, -1.422], [0.0, -8.029, -1.422], [0.0, -4.015, -1.422], [0.0, 0.0, -1.422], [2.007, -8.029, 0.0], [-6.022, -8.029, 0.0], [-6.022, -4.015, 0.0], [-2.007, -12.044, 0.0], [-2.007, -8.029, 0.0], [-2.007, -4.015, 0.0], [2.007, -12.044, 0.0], [2.007, -10.037, 1.411], [-6.022, -10.037, 1.411], [-6.022, -6.022, 1.411], [-2.007, -14.051, 1.411], [-2.007, -10.037, 1.411], [-2.007, -6.022, 1.411], [-2.007, -2.007, 1.411], [-4.015, -14.051, 2.822], [-4.015, -10.037, 2.822], [-4.015, -6.022, 2.822], [-4.015, -2.007, 2.822], [0.0, -10.037, 2.822], [0.0, -6.022, 2.822], [0.0, -2.007, 2.822], [-4.015, -12.044, 4.245], [-4.015, -8.029, 4.245], [-4.015, -4.015, 4.245], [0.0, -12.044, 4.245], [0.0, -8.029, 4.245], [0.0, -4.015, 4.245], [0.0, 0.0, 4.245], [1.992, -8.0, 5.627], [-6.032, -7.999, 5.674], [-6.013, -4.104, 5.644], [-1.985, -12.082, 5.678], [-1.992, -7.962, 5.692], [-1.999, -4.034, 5.718], [1.985, -12.07, 5.701], [-1.887, -10.015, 6.996], [1.93, -9.987, 7.006], [-1.975, -14.164, 7.017], [1.901, -6.007, 7.044], [-2.064, -2.043, 7.156], [-6.045, -6.045, 7.186], [-2.058, -5.998, 7.223], [-3.988, -10.021, 8.228], [-4.043, -14.044, 8.327], [-4.084, -2.468, 8.509], [-0.062, -1.701, 8.578], [0.017, -9.874, 8.502], [0.013, -5.734, 8.635], [-4.07, -6.148, 8.731], [-6.886, -7.674, 9.434], [-3.802, -11.962, 9.622], [2.969, -11.696, 9.981], [-4.214, -8.367, 10.02], [-5.958, -10.17, 10.196], [0.735, -8.193, 10.301], [-0.531, -13.03, 10.32], [0.657, -10.933, 10.586], [-4.464, -4.286, 10.449], [-1.644, -8.921, 10.724], [-2.957, -14.322, 10.699], [-0.741, -3.344, 10.906], [-7.199, -5.074, 11.055], [-0.588, -5.945, 11.173], [-2.188, -11.697, 11.504], [-3.35, -6.575, 11.402], [-2.207, -1.403, 11.556], [-4.996, -12.333, 11.707], [-3.948, -9.599, 12.278], [-6.071, -7.677, 12.21], [-2.662, -4.102, 12.284], [2.811, -10.99, 12.418], [-1.3, -10.033, 12.456], [-6.672, -3.434, 12.42], [-4.817, -2.351, 12.47], [0.537, -9.042, 12.677], [0.329, -4.756, 12.671], [-5.214, -5.062, 12.976], [1.454, -6.441, 13.12], [0.11, -11.762, 13.19], [-4.33, -11.351, 13.433], [-3.023, -6.003, 13.369], [2.351, -12.735, 13.463], [-0.401, -2.796, 13.444], [-1.888, -8.124, 13.495], [-3.147, -13.522, 13.533], [-2.308, -10.886, 14.179], [-7.572, -4.304, 14.112], [-0.991, -5.575, 14.063], [0.105, -7.6, 14.271], [-1.137, -13.047, 14.228], [-6.367, -6.378, 14.125], [2.505, -8.687, 14.557], [-2.865, -2.043, 14.458], [-4.289, -7.306, 14.427], [2.068, -11.451, 15.173], [-3.361, -4.732, 15.107], [-4.714, -10.05, 15.116], [-2.986, -8.923, 15.272], [-4.209, -14.353, 15.266], [-1.584, -3.644, 15.271], [-0.148, -9.503, 15.325], [-5.496, -2.846, 15.29], [1.172, -4.176, 15.21], [-0.452, -12.309, 16.093], [-5.873, -5.598, 16.086], [0.818, -6.931, 16.134], [-1.958, -7.293, 16.168], [-3.24, -12.678, 16.188], [-0.586, -1.984, 16.178], [-2.322, -10.066, 16.961], [-3.664, -15.453, 17.019], [-0.929, -4.747, 16.986], [0.482, -10.628, 17.016], [-4.821, -3.958, 17.006], [-6.286, -9.226, 17.008], [-4.487, -8.175, 17.185], [2.19, -9.491, 17.178], [-3.056, -2.816, 17.18], [-4.901, -10.895, 17.778], [1.824, -12.271, 17.871], [-3.583, -5.566, 17.814], [-2.737, -11.887, 18.071], [-0.061, -1.266, 18.097], [-1.346, -6.568, 18.092], [-0.233, -8.623, 18.155], [-1.523, -14.021, 18.057], [-6.875, -7.332, 18.188]]}, "structure_relaxed_in_r2scan": {"lattice_angstrom": [[-8.029, -4.015, 0.0], [4.015, -12.044, 0.0], [0.865, 0.258, 32.741]], "species": ["Pd", "Pd", "Pd", "B", "B", "B", "Pd", "Pd", "Pd", "Pd", "Pd", "B", "Pd", "Pd", "B", "B", "Pd", "Pd", "Pd", "Pd", "Pd", "Pd", "Pd", "Pd", "B", "Pd", "Pd", "B", "Pd", "Pd", "Al", "Pd", "Pd", "Al", "Al", "Al", "Al", "Al", "Al", "Pd", "As", "As", "As", "As", "As", "As", "As", "Ga", "Ga", "Ga", "Ga", "Ga", "Ga", "Ga", "As", "As", "As", "As", "As", "As", "As", "Al", "Al", "Al", "Al", "Al", "Al", "Al", "As", "As", "As", "As", "As", "As", "As", "Ga", "Ga", "Ga", "Ga", "Ga", "Ga", "Ga", "As", "As", "As", "As", "As", "As", "As", "Al", "Al", "Al", "Al", "Al", "Al", "Al", "As", "As", "As", "As", "As", "As", "As", "Ga", "Ga", "Ga", "Ga", "Ga", "Ga", "Ga", "As", "As", "As", "As", "As", "As", "As", "Al", "Al", "Al", "Al", "Al", "Al", "Al", "As", "As", "As", "As", "As", "As", "As", "Pd", "Ga", "Ga", "Ga", "Pd", "Ga", "Ga", "Pd", "Ga", "Pd", "Pd", "Ga", "Pd", "Pd", "Pd", "Pd", "Pd", "Pd", "Pd", "Pd", "Pd", "Pd", "B", "B", "Pd", "Pd", "B", "Pd", "Pd", "Pd", "B", "B", "B", "Pd", "Pd", "Pd", "Pd", "Pd", "Pd", "B", "B", "B", "Pd", "Pd", "Pd", "Pd", "Pd", "Pd", "B", "B", "B", "Pd", "Pd", "Pd", "Pd", "Pd", "Pd", "Pd", "Pd", "Pd", "Pd", "Pd", "Pd", "B", "B", "B", "Pd", "Pd", "Pd", "Pd", "Pd", "Pd", "B", "B", "B", "Pd", "Pd", "Pd"], "cartesian_positions_angstrom": [[-1.523, -11.658, -14.026], [-6.889, -5.027, -13.976], [-0.113, -6.348, -13.939], [0.927, -8.35, -13.932], [-5.686, -7.154, -13.879], [-0.45, -13.699, -13.909], [-4.824, -13.467, -13.56], [-3.479, -8.079, -13.548], [-1.984, -2.748, -13.332], [-3.91, -10.785, -12.991], [-2.471, -5.451, -12.977], [-3.455, -15.094, -13.036], [-4.686, -3.575, -12.958], [2.818, -12.185, -12.77], [-0.548, -4.37, -12.787], [-2.079, -9.721, -12.842], [0.532, -10.206, -12.821], [-6.162, -8.824, -12.612], [-5.0, -6.267, -11.984], [-2.568, -13.413, -12.025], [0.142, -13.049, -11.98], [1.632, -7.673, -11.893], [-1.189, -8.121, -11.807], [0.169, -2.783, -11.495], [1.377, -11.466, -11.396], [-6.868, -4.059, -11.2], [-0.47, -5.53, -11.043], [-4.819, -4.3, -11.044], [-1.741, -10.84, -11.084], [-3.827, -8.823, -10.916], [-4.12, -11.869, -10.751], [-2.858, -3.821, -10.751], [2.952, -10.231, -10.67], [-1.707, -1.483, -10.536], [-2.758, -6.521, -10.564], [0.574, -9.372, -10.414], [1.916, -5.823, -10.187], [-1.877, -14.186, -9.855], [-5.914, -6.012, -9.731], [0.631, -11.914, -9.468], [-3.728, -2.309, -8.8], [-4.063, -10.022, -8.665], [-0.038, -5.935, -8.605], [-0.058, -1.966, -8.626], [-3.9, -14.005, -8.494], [-0.756, -9.975, -8.465], [-3.912, -6.142, -8.377], [-0.026, -7.965, -7.179], [-0.025, -3.992, -7.171], [-4.029, -12.009, -7.12], [0.025, 0.017, -7.139], [-3.934, -4.07, -7.035], [-4.034, -8.12, -7.0], [0.038, -11.951, -7.035], [1.98, -8.023, -5.708], [-6.075, -8.034, -5.667], [-6.002, -4.011, -5.687], [-2.01, -12.055, -5.682], [-1.989, -8.03, -5.65], [-1.953, -4.007, -5.64], [2.055, -12.043, -5.664], [2.007, -10.037, -4.256], [-6.022, -10.037, -4.256], [-6.022, -6.022, -4.256], [-2.007, -14.051, -4.256], [-2.007, -10.037, -4.256], [-2.007, -6.022, -4.256], [-2.007, -2.007, -4.256], [-4.015, -14.051, -2.844], [-4.015, -10.037, -2.844], [-4.015, -6.022, -2.844], [-4.015, -2.007, -2.844], [0.0, -10.037, -2.844], [0.0, -6.022, -2.844], [0.0, -2.007, -2.844], [-4.015, -12.044, -1.422], [-4.015, -8.029, -1.422], [-4.015, -4.015, -1.422], [0.0, -12.044, -1.422], [0.0, -8.029, -1.422], [0.0, -4.015, -1.422], [0.0, 0.0, -1.422], [2.007, -8.029, 0.0], [-6.022, -8.029, 0.0], [-6.022, -4.015, 0.0], [-2.007, -12.044, 0.0], [-2.007, -8.029, 0.0], [-2.007, -4.015, 0.0], [2.007, -12.044, 0.0], [2.007, -10.037, 1.411], [-6.022, -10.037, 1.411], [-6.022, -6.022, 1.411], [-2.007, -14.051, 1.411], [-2.007, -10.037, 1.411], [-2.007, -6.022, 1.411], [-2.007, -2.007, 1.411], [-4.015, -14.051, 2.822], [-4.015, -10.037, 2.822], [-4.015, -6.022, 2.822], [-4.015, -2.007, 2.822], [0.0, -10.037, 2.822], [0.0, -6.022, 2.822], [0.0, -2.007, 2.822], [-4.015, -12.044, 4.245], [-4.015, -8.029, 4.245], [-4.015, -4.015, 4.245], [0.0, -12.044, 4.245], [0.0, -8.029, 4.245], [0.0, -4.015, 4.245], [0.0, 0.0, 4.245], [1.997, -8.009, 5.624], [-6.033, -8.0, 5.665], [-6.014, -4.096, 5.639], [-1.983, -12.085, 5.666], [-1.992, -7.976, 5.677], [-2.006, -4.036, 5.705], [1.98, -12.067, 5.704], [-1.884, -10.028, 6.993], [1.918, -9.99, 7.034], [-1.964, -14.155, 7.027], [1.945, -6.012, 7.042], [-2.08, -2.05, 7.154], [-6.056, -6.043, 7.177], [-2.047, -6.013, 7.21], [-3.955, -9.978, 8.237], [-4.032, -14.015, 8.311], [-4.085, -2.459, 8.538], [-0.07, -1.733, 8.558], [-0.01, -9.805, 8.499], [0.034, -5.778, 8.618], [-4.07, -6.174, 8.684], [-6.893, -7.701, 9.451], [-3.827, -11.937, 9.608], [2.979, -11.687, 9.955], [-4.262, -8.339, 10.061], [-5.942, -10.197, 10.138], [0.734, -8.173, 10.328], [-0.537, -12.986, 10.324], [0.683, -10.908, 10.569], [-4.434, -4.343, 10.405], [-1.631, -8.896, 10.788], [-3.004, -14.273, 10.721], [-0.718, -3.272, 10.934], [-7.151, -5.031, 11.002], [-0.553, -5.839, 11.179], [-2.208, -11.654, 11.515], [-3.283, -6.578, 11.431], [-2.207, -1.37, 11.57], [-4.984, -12.305, 11.727], [-3.963, -9.569, 12.327], [-6.069, -7.665, 12.218], [-2.663, -4.08, 12.274], [2.789, -10.969, 12.421], [-1.322, -10.005, 12.524], [-6.703, -3.416, 12.418], [-4.827, -2.346, 12.451], [0.538, -9.04, 12.683], [0.327, -4.722, 12.738], [-5.222, -5.045, 12.936], [1.442, -6.43, 13.101], [0.11, -11.738, 13.191], [-4.29, -11.362, 13.446], [-3.021, -5.981, 13.379], [2.34, -12.703, 13.479], [-0.412, -2.764, 13.456], [-1.878, -8.121, 13.534], [-3.138, -13.525, 13.56], [-2.306, -10.884, 14.204], [-7.567, -4.281, 14.119], [-1.01, -5.571, 14.082], [0.11, -7.607, 14.282], [-1.116, -13.06, 14.226], [-6.347, -6.352, 14.146], [2.504, -8.675, 14.553], [-2.886, -2.029, 14.449], [-4.286, -7.285, 14.416], [2.072, -11.425, 15.175], [-3.385, -4.721, 15.108], [-4.728, -10.046, 15.106], [-3.032, -8.892, 15.322], [-4.204, -14.335, 15.299], [-1.634, -3.607, 15.314], [-0.141, -9.53, 15.337], [-5.484, -2.865, 15.287], [1.188, -4.193, 15.15], [-0.456, -12.329, 16.089], [-5.878, -5.63, 16.103], [0.837, -6.952, 16.125], [-1.949, -7.288, 16.181], [-3.252, -12.638, 16.199], [-0.607, -1.948, 16.182], [-2.343, -10.04, 16.974], [-3.667, -15.426, 17.037], [-0.901, -4.739, 16.948], [0.531, -10.666, 16.977], [-4.839, -3.964, 17.01], [-6.335, -9.196, 16.987], [-4.512, -8.18, 17.17], [2.202, -9.488, 17.194], [-3.06, -2.829, 17.179], [-4.9, -10.902, 17.787], [1.817, -12.283, 17.878], [-3.571, -5.569, 17.806], [-2.75, -11.884, 18.08], [-0.06, -1.234, 18.106], [-1.352, -6.532, 18.089], [-0.232, -8.63, 18.137], [-1.52, -14.026, 18.053], [-6.879, -7.336, 18.168]]}}, {"contact_face": "(110)", "contact_strains_percent": [3.6, -3.4], "area_angstrom2": 112.8, "formula": "Al35As56B35Ga28Pd99", "electron_barrier_eV": 0.95, "hole_barrier_eV": 0.79, "interface_energy_J_per_m2": 0.64, "rough_electron_barriers_at_the_semiconductors_upper_and_lower_faces_from_the_field_in_its_middle_eV": [1.07, 0.82], "k_mesh": [6, 2, 1], "largest_force_eV_per_angstrom": 0.043, "relaxation_settled": true, "thickest_mixed_layer_angstrom": 2.0, "contact_atoms": 134, "contact_atoms_over_3.6_angstrom_from_the_semiconductors": 83, "structure_from_the_learned_potential": {"lattice_angstrom": [[4.015, 4.015, 0.0], [-16.059, 12.044, 0.0], [-4.536, 4.024, 38.914]], "species": ["Pd", "Pd", "Pd", "Pd", "B", "B", "Pd", "B", "Pd", "B", "Pd", "B", "Pd", "B", "Pd", "B", "Pd", "Pd", "Pd", "B", "Pd", "Pd", "Pd", "Pd", "Pd", "Pd", "Pd", "Pd", "Pd", "Pd", "Pd", "Al", "Pd", "Al", "Al", "Al", "Al", "Al", "Al", "Pd", "As", "As", "As", "As", "As", "As", "As", "Ga", "Ga", "Ga", "Ga", "Ga", "Ga", "Ga", "As", "As", "As", "As", "As", "As", "As", "Al", "Al", "Al", "Al", "Al", "Al", "Al", "As", "As", "As", "As", "As", "As", "As", "Ga", "Ga", "Ga", "Ga", "Ga", "Ga", "Ga", "As", "As", "As", "As", "As", "As", "As", "Al", "Al", "Al", "Al", "Al", "Al", "Al", "As", "As", "As", "As", "As", "As", "As", "Ga", "Ga", "Ga", "Ga", "Ga", "Ga", "Ga", "As", "As", "As", "As", "As", "As", "As", "Al", "Al", "Al", "Al", "Al", "Al", "Al", "As", "As", "As", "As", "As", "As", "As", "Ga", "Ga", "Ga", "Ga", "Ga", "Ga", "Ga", "As", "As", "As", "As", "As", "As", "As", "Pd", "Al", "Pd", "Al", "Al", "Al", "Al", "Pd", "Pd", "Pd", "Pd", "Pd", "Pd", "Al", "Al", "Pd", "Pd", "Pd", "Pd", "Pd", "Pd", "B", "B", "Pd", "Pd", "Pd", "B", "B", "B", "Pd", "Pd", "Pd", "B", "Pd", "Pd", "B", "B", "Pd", "B", "Pd", "Pd", "Pd", "Pd", "Pd", "Pd", "Pd", "Pd", "Pd", "B", "B", "B", "Pd", "Pd", "Pd", "Pd", "Pd", "Pd", "B", "B", "B", "Pd", "Pd", "Pd", "Pd", "Pd", "Pd", "Pd", "Pd", "Pd", "B", "B", "B", "Pd", "Pd", "Pd", "Pd", "Pd", "Pd", "B", "B", "B", "Pd", "Pd", "Pd", "Pd", "Pd", "Pd", "Pd", "Pd", "Pd", "B", "B", "B", "Pd", "Pd", "Pd", "Pd", "Pd", "Pd", "B", "B", "B", "Pd", "Pd", "Pd", "Pd", "Pd", "Pd"], "cartesian_positions_angstrom": [[-11.27, 12.333, -13.98], [-0.489, 4.265, -13.811], [-5.77, 8.255, -13.878], [-15.245, 12.21, -13.975], [0.884, 2.469, -13.771], [-4.354, 6.336, -13.739], [-9.76, 8.296, -13.677], [-9.782, 10.573, -13.645], [-4.397, 4.158, -13.642], [-3.772, 8.668, -13.05], [-7.624, 10.059, -12.921], [-7.742, 7.89, -12.95], [-13.354, 13.719, -12.79], [-2.387, 3.771, -12.841], [-2.386, 6.029, -12.846], [-12.965, 11.558, -12.853], [-6.154, 5.89, -12.516], [-11.523, 10.021, -12.416], [-0.6, 1.849, -12.399], [3.568, 3.654, -12.393], [-4.866, 10.225, -12.095], [-10.647, 14.401, -12.183], [-9.386, 11.958, -11.992], [0.363, 6.298, -11.797], [1.519, 3.848, -11.807], [-3.946, 7.703, -11.254], [-1.429, 4.094, -11.023], [-6.784, 8.186, -11.023], [-9.548, 8.621, -10.98], [-4.203, 4.809, -10.89], [-12.765, 11.926, -10.736], [-1.815, 6.586, -10.347], [0.024, 0.006, -10.374], [1.928, 1.991, -10.209], [-10.331, 10.734, -10.121], [-1.952, 1.746, -10.044], [-10.022, 13.686, -9.986], [-6.122, 6.038, -9.971], [-5.942, 10.392, -9.925], [-8.07, 11.857, -9.502], [-8.107, 9.378, -9.116], [-12.091, 14.006, -8.614], [-3.897, 6.033, -8.652], [0.008, 5.989, -8.654], [0.027, 2.061, -8.563], [-12.113, 10.308, -8.526], [-4.028, 9.921, -8.449], [-3.972, 4.0, -7.19], [-0.014, 0.024, -7.154], [-0.033, 4.082, -7.086], [-4.011, 7.943, -7.069], [-8.005, 7.926, -7.081], [-8.001, 12.128, -7.105], [-12.094, 12.184, -6.943], [-14.119, 12.048, -5.638], [-10.028, 8.037, -5.688], [-10.003, 12.052, -5.675], [-1.966, 8.016, -5.705], [-6.02, 8.028, -5.662], [2.007, 4.012, -5.7], [-2.028, 4.009, -5.678], [-10.037, 14.051, -4.256], [-6.022, 10.037, -4.256], [-10.037, 10.037, -4.256], [-2.007, 6.022, -4.256], [-6.022, 6.022, -4.256], [-14.051, 14.051, -4.256], [-2.007, 2.007, -4.256], [-12.044, 10.037, -2.844], [-4.015, 10.037, -2.844], [-8.029, 10.037, -2.844], [0.0, 6.022, -2.844], [-4.015, 6.022, -2.844], [-12.044, 14.051, -2.844], [0.0, 2.007, -2.844], [-12.044, 12.044, -1.422], [-8.029, 8.029, -1.422], [-8.029, 12.044, -1.422], [-4.015, 4.015, -1.422], [-4.015, 8.029, -1.422], [0.0, 0.0, -1.422], [0.0, 4.015, -1.422], [-14.051, 12.044, 0.0], [-10.037, 8.029, 0.0], [-10.037, 12.044, 0.0], [-2.007, 8.029, 0.0], [-6.022, 8.029, 0.0], [2.007, 4.015, 0.0], [-2.007, 4.015, 0.0], [-10.037, 14.051, 1.411], [-6.022, 10.037, 1.411], [-10.037, 10.037, 1.411], [-2.007, 6.022, 1.411], [-6.022, 6.022, 1.411], [-14.051, 14.051, 1.411], [-2.007, 2.007, 1.411], [-12.044, 10.037, 2.822], [-4.015, 10.037, 2.822], [-8.029, 10.037, 2.822], [0.0, 6.022, 2.822], [-4.015, 6.022, 2.822], [-12.044, 14.051, 2.822], [0.0, 2.007, 2.822], [-12.044, 12.044, 4.245], [-8.029, 8.029, 4.245], [-8.029, 12.044, 4.245], [-4.015, 4.015, 4.245], [-4.015, 8.029, 4.245], [0.0, 0.0, 4.245], [0.0, 4.015, 4.245], [-14.057, 12.05, 5.658], [-10.026, 7.997, 5.657], [-10.033, 12.024, 5.648], [-2.009, 8.037, 5.691], [-6.018, 8.007, 5.679], [2.002, 4.023, 5.678], [-2.012, 4.044, 5.69], [-10.058, 14.04, 7.025], [-9.995, 10.008, 7.039], [2.002, 2.006, 7.081], [-2.059, 2.026, 7.084], [-5.989, 10.012, 7.083], [-2.007, 6.051, 7.134], [-6.041, 6.019, 7.129], [-12.04, 9.989, 8.369], [-0.036, 2.014, 8.459], [-7.998, 9.994, 8.464], [-12.027, 13.994, 8.482], [-4.033, 6.052, 8.556], [-0.006, 6.054, 8.577], [-4.033, 10.029, 8.576], [-8.005, 12.038, 9.805], [0.014, -0.004, 9.832], [-11.997, 11.914, 9.833], [-0.028, 3.978, 9.938], [-8.039, 8.048, 9.975], [-3.962, 4.079, 10.019], [-4.033, 8.026, 10.027], [-14.022, 11.995, 11.236], [2.024, 3.875, 11.279], [-9.969, 11.875, 11.288], [-10.116, 8.222, 11.349], [-2.015, 8.161, 11.463], [-1.949, 4.176, 11.479], [-6.073, 8.066, 11.509], [-2.418, 1.961, 12.341], [-10.093, 13.975, 12.556], [-8.806, 10.015, 12.644], [-13.602, 13.906, 12.732], [-6.168, 10.354, 12.826], [-1.582, 6.327, 13.032], [-6.283, 5.962, 13.174], [-11.609, 9.522, 13.288], [-3.833, 7.679, 13.631], [1.087, 3.583, 13.784], [-11.891, 12.421, 13.881], [-6.781, 8.272, 13.994], [-1.702, 4.08, 14.033], [-1.13, 1.291, 14.229], [-9.499, 11.653, 14.223], [-4.468, 4.802, 14.67], [-14.784, 13.005, 14.803], [-4.564, 10.144, 14.686], [0.356, 6.169, 14.726], [-9.758, 14.246, 14.926], [-9.504, 8.725, 15.053], [-2.533, 8.559, 15.063], [-7.584, 12.751, 15.19], [-12.604, 14.746, 15.245], [-7.377, 10.632, 15.297], [-2.233, 6.489, 15.554], [-11.208, 12.841, 15.836], [-5.895, 8.848, 15.862], [-0.744, 4.804, 15.852], [-6.057, 6.483, 15.959], [-11.144, 10.647, 16.012], [-0.341, 2.735, 16.084], [-14.933, 11.538, 16.217], [1.796, 4.51, 16.496], [-3.944, 8.228, 16.62], [1.717, 2.309, 16.569], [-4.001, 5.932, 16.653], [-8.999, 12.287, 16.72], [-9.078, 10.032, 16.74], [-13.017, 12.338, 16.908], [-2.58, 4.076, 16.801], [-7.632, 8.356, 16.997], [-0.268, 5.9, 17.576], [-10.828, 14.053, 17.618], [-5.536, 10.209, 17.496], [-5.277, 4.499, 17.639], [0.314, 0.636, 17.756], [-10.496, 8.714, 17.811], [-7.462, 6.333, 17.812], [-2.135, 2.273, 17.832], [-12.708, 10.402, 18.001], [-2.956, 6.298, 18.54], [-13.603, 14.5, 18.53], [-8.24, 10.438, 18.668], [-5.662, 7.19, 18.633], [-0.351, 3.255, 18.708], [-10.95, 11.352, 18.681], [-1.285, 7.448, 19.479], [-11.921, 15.507, 19.554], [-6.509, 11.448, 19.519], [-3.429, 8.969, 19.416], [1.969, 5.002, 19.471], [-8.702, 13.06, 19.582], [-8.392, 7.566, 19.644], [-3.116, 3.585, 19.539], [-13.75, 11.652, 19.621], [-6.172, 9.403, 20.235], [-0.854, 5.461, 20.259], [-11.522, 13.499, 20.288], [-4.79, 7.65, 20.588], [0.623, 3.62, 20.565], [-10.054, 11.641, 20.62], [-4.848, 5.369, 20.571], [0.576, 1.36, 20.65], [-10.079, 9.392, 20.646], [-2.676, 7.135, 21.254], [2.755, 3.127, 21.296], [-7.883, 11.143, 21.331], [-2.666, 4.869, 21.274], [-13.318, 12.924, 21.373], [-7.945, 8.883, 21.394], [-1.201, 3.11, 21.608], [-11.9, 11.112, 21.608], [-6.575, 7.096, 21.674], [1.056, 4.938, 22.242], [-9.684, 12.908, 22.3], [-4.327, 8.943, 22.331], [-4.034, 3.492, 22.274], [-14.664, 11.511, 22.438], [-9.305, 7.508, 22.456], [-6.201, 5.045, 22.448], [-0.81, 1.112, 22.423], [-11.549, 9.128, 22.376], [-1.731, 5.284, 23.222], [-12.382, 13.268, 23.299], [-7.039, 9.26, 23.352], [-4.513, 6.175, 23.235], [0.912, 2.136, 23.314], [-9.818, 10.142, 23.297], [0.151, 6.15, 23.871], [-10.76, 14.392, 24.241], [-5.235, 10.223, 24.123], [-2.257, 7.79, 24.223], [3.135, 3.864, 24.144], [-7.561, 11.875, 24.138], [-7.118, 6.382, 24.423], [-1.782, 2.424, 24.257], [-12.523, 10.465, 24.27]]}, "structure_relaxed_in_r2scan": {"lattice_angstrom": [[4.015, 4.015, 0.0], [-16.059, 12.044, 0.0], [-4.507, 4.076, 38.907]], "species": ["Pd", "Pd", "Pd", "Pd", "B", "B", "Pd", "B", "Pd", "B", "Pd", "B", "Pd", "B", "Pd", "B", "Pd", "Pd", "Pd", "B", "Pd", "Pd", "Pd", "Pd", "Pd", "Pd", "Pd", "Pd", "Pd", "Pd", "Pd", "Al", "Pd", "Al", "Al", "Al", "Al", "Al", "Al", "Pd", "As", "As", "As", "As", "As", "As", "As", "Ga", "Ga", "Ga", "Ga", "Ga", "Ga", "Ga", "As", "As", "As", "As", "As", "As", "As", "Al", "Al", "Al", "Al", "Al", "Al", "Al", "As", "As", "As", "As", "As", "As", "As", "Ga", "Ga", "Ga", "Ga", "Ga", "Ga", "Ga", "As", "As", "As", "As", "As", "As", "As", "Al", "Al", "Al", "Al", "Al", "Al", "Al", "As", "As", "As", "As", "As", "As", "As", "Ga", "Ga", "Ga", "Ga", "Ga", "Ga", "Ga", "As", "As", "As", "As", "As", "As", "As", "Al", "Al", "Al", "Al", "Al", "Al", "Al", "As", "As", "As", "As", "As", "As", "As", "Ga", "Ga", "Ga", "Ga", "Ga", "Ga", "Ga", "As", "As", "As", "As", "As", "As", "As", "Pd", "Al", "Pd", "Al", "Al", "Al", "Al", "Pd", "Pd", "Pd", "Pd", "Pd", "Pd", "Al", "Al", "Pd", "Pd", "Pd", "Pd", "Pd", "Pd", "B", "B", "Pd", "Pd", "Pd", "B", "B", "B", "Pd", "Pd", "Pd", "B", "Pd", "Pd", "B", "B", "Pd", "B", "Pd", "Pd", "Pd", "Pd", "Pd", "Pd", "Pd", "Pd", "Pd", "B", "B", "B", "Pd", "Pd", "Pd", "Pd", "Pd", "Pd", "B", "B", "B", "Pd", "Pd", "Pd", "Pd", "Pd", "Pd", "Pd", "Pd", "Pd", "B", "B", "B", "Pd", "Pd", "Pd", "Pd", "Pd", "Pd", "B", "B", "B", "Pd", "Pd", "Pd", "Pd", "Pd", "Pd", "Pd", "Pd", "Pd", "B", "B", "B", "Pd", "Pd", "Pd", "Pd", "Pd", "Pd", "B", "B", "B", "Pd", "Pd", "Pd", "Pd", "Pd", "Pd"], "cartesian_positions_angstrom": [[-11.317, 12.272, -13.97], [-0.511, 4.178, -13.907], [-5.853, 8.218, -13.905], [-15.302, 12.164, -13.938], [0.856, 2.423, -13.72], [-4.348, 6.39, -13.595], [-9.804, 8.222, -13.649], [-9.816, 10.534, -13.636], [-4.365, 4.172, -13.591], [-3.857, 8.72, -13.126], [-7.687, 10.017, -12.968], [-7.797, 7.848, -12.89], [-13.385, 13.684, -12.814], [-2.362, 3.692, -12.894], [-2.289, 5.96, -12.914], [-13.025, 11.482, -12.862], [-6.208, 5.819, -12.454], [-11.532, 9.954, -12.439], [-0.741, 1.809, -12.458], [3.488, 3.597, -12.406], [-4.947, 10.19, -12.073], [-10.704, 14.331, -12.158], [-9.4, 11.938, -12.013], [0.386, 6.228, -11.862], [1.444, 3.775, -11.82], [-4.048, 7.492, -11.497], [-1.438, 4.078, -11.076], [-6.771, 8.201, -11.031], [-9.515, 8.601, -10.952], [-4.288, 4.658, -10.797], [-12.793, 11.854, -10.798], [-1.825, 6.565, -10.38], [-0.008, 0.053, -10.446], [2.01, 1.967, -10.184], [-10.344, 10.727, -10.158], [-1.969, 1.765, -10.034], [-9.991, 13.662, -9.968], [-6.107, 6.089, -9.925], [-5.896, 10.376, -9.858], [-8.054, 11.857, -9.519], [-8.086, 9.392, -9.087], [-12.037, 14.026, -8.587], [-3.857, 6.067, -8.659], [0.008, 6.017, -8.626], [0.058, 2.06, -8.568], [-12.107, 10.35, -8.538], [-3.996, 9.946, -8.376], [-3.947, 4.018, -7.193], [0.006, 0.036, -7.145], [-0.011, 4.085, -7.1], [-3.999, 7.951, -7.046], [-7.995, 7.958, -7.057], [-7.994, 12.16, -7.119], [-12.077, 12.191, -6.935], [-14.102, 12.05, -5.629], [-10.026, 8.037, -5.683], [-9.99, 12.054, -5.674], [-1.947, 8.025, -5.698], [-6.01, 8.03, -5.648], [2.018, 4.017, -5.695], [-2.006, 4.014, -5.674], [-10.037, 14.051, -4.256], [-6.022, 10.037, -4.256], [-10.037, 10.037, -4.256], [-2.007, 6.022, -4.256], [-6.022, 6.022, -4.256], [-14.051, 14.051, -4.256], [-2.007, 2.007, -4.256], [-12.044, 10.037, -2.844], [-4.015, 10.037, -2.844], [-8.029, 10.037, -2.844], [0.0, 6.022, -2.844], [-4.015, 6.022, -2.844], [-12.044, 14.051, -2.844], [0.0, 2.007, -2.844], [-12.044, 12.044, -1.422], [-8.029, 8.029, -1.422], [-8.029, 12.044, -1.422], [-4.015, 4.015, -1.422], [-4.015, 8.029, -1.422], [0.0, 0.0, -1.422], [0.0, 4.015, -1.422], [-14.051, 12.044, 0.0], [-10.037, 8.029, 0.0], [-10.037, 12.044, 0.0], [-2.007, 8.029, 0.0], [-6.022, 8.029, 0.0], [2.007, 4.015, 0.0], [-2.007, 4.015, 0.0], [-10.037, 14.051, 1.411], [-6.022, 10.037, 1.411], [-10.037, 10.037, 1.411], [-2.007, 6.022, 1.411], [-6.022, 6.022, 1.411], [-14.051, 14.051, 1.411], [-2.007, 2.007, 1.411], [-12.044, 10.037, 2.822], [-4.015, 10.037, 2.822], [-8.029, 10.037, 2.822], [0.0, 6.022, 2.822], [-4.015, 6.022, 2.822], [-12.044, 14.051, 2.822], [0.0, 2.007, 2.822], [-12.044, 12.044, 4.245], [-8.029, 8.029, 4.245], [-8.029, 12.044, 4.245], [-4.015, 4.015, 4.245], [-4.015, 8.029, 4.245], [0.0, 0.0, 4.245], [0.0, 4.015, 4.245], [-14.058, 12.057, 5.654], [-10.028, 8.001, 5.648], [-10.034, 12.028, 5.642], [-2.01, 8.038, 5.686], [-6.019, 8.012, 5.667], [1.998, 4.02, 5.674], [-2.015, 4.04, 5.684], [-10.059, 14.045, 7.023], [-9.997, 10.011, 7.038], [1.995, 2.009, 7.093], [-2.067, 2.022, 7.087], [-5.992, 10.016, 7.076], [-2.007, 6.046, 7.134], [-6.043, 6.028, 7.124], [-12.041, 10.001, 8.359], [-0.051, 2.022, 8.462], [-7.996, 9.998, 8.458], [-12.025, 14.013, 8.478], [-4.034, 6.06, 8.544], [-0.014, 6.054, 8.589], [-4.037, 10.047, 8.563], [-8.003, 12.045, 9.801], [-0.018, 0.011, 9.854], [-11.995, 11.932, 9.826], [-0.048, 3.974, 9.968], [-8.064, 8.066, 9.992], [-3.989, 4.09, 10.024], [-4.034, 8.046, 10.016], [-14.024, 11.981, 11.201], [2.001, 3.76, 11.287], [-9.967, 11.86, 11.258], [-10.13, 8.204, 11.351], [-2.036, 8.198, 11.456], [-1.995, 4.292, 11.466], [-6.062, 8.056, 11.489], [-2.2, 1.978, 12.19], [-9.977, 13.96, 12.501], [-8.793, 9.996, 12.65], [-13.642, 13.855, 12.75], [-6.177, 10.313, 12.791], [-1.651, 6.307, 12.98], [-6.257, 5.961, 13.176], [-11.518, 9.626, 13.296], [-3.862, 7.693, 13.647], [1.063, 3.571, 13.771], [-11.894, 12.419, 13.892], [-6.775, 8.248, 14.01], [-1.72, 4.063, 14.058], [-1.155, 1.27, 14.207], [-9.494, 11.679, 14.198], [-4.417, 4.801, 14.706], [-14.805, 12.999, 14.822], [-4.575, 10.16, 14.673], [0.348, 6.155, 14.548], [-9.762, 14.257, 14.888], [-9.49, 8.705, 15.066], [-2.493, 8.529, 15.052], [-7.57, 12.768, 15.15], [-12.644, 14.714, 15.274], [-7.392, 10.645, 15.244], [-2.193, 6.484, 15.502], [-11.269, 12.894, 15.814], [-5.883, 8.861, 15.846], [-0.656, 4.809, 15.798], [-6.084, 6.432, 15.989], [-11.114, 10.66, 16.033], [-0.371, 2.707, 16.079], [-14.959, 11.512, 16.207], [1.746, 4.516, 16.451], [-3.956, 8.191, 16.562], [1.67, 2.313, 16.589], [-3.978, 5.907, 16.614], [-8.964, 12.32, 16.712], [-9.051, 10.043, 16.713], [-13.043, 12.301, 16.934], [-2.518, 4.114, 16.842], [-7.6, 8.373, 16.986], [-0.234, 5.957, 17.519], [-10.832, 14.047, 17.62], [-5.511, 10.192, 17.494], [-5.263, 4.505, 17.678], [0.281, 0.622, 17.777], [-10.453, 8.697, 17.83], [-7.456, 6.383, 17.824], [-2.064, 2.26, 17.774], [-12.704, 10.433, 18.042], [-2.963, 6.306, 18.512], [-13.615, 14.472, 18.539], [-8.244, 10.431, 18.659], [-5.64, 7.225, 18.65], [-0.314, 3.271, 18.693], [-10.928, 11.356, 18.721], [-1.24, 7.403, 19.472], [-11.889, 15.458, 19.52], [-6.514, 11.451, 19.537], [-3.442, 9.008, 19.402], [1.955, 5.041, 19.463], [-8.673, 13.074, 19.592], [-8.397, 7.596, 19.63], [-3.096, 3.583, 19.536], [-13.737, 11.625, 19.656], [-6.176, 9.432, 20.234], [-0.866, 5.446, 20.214], [-11.51, 13.496, 20.313], [-4.768, 7.639, 20.578], [0.65, 3.595, 20.556], [-10.028, 11.652, 20.647], [-4.852, 5.33, 20.583], [0.595, 1.34, 20.66], [-10.068, 9.385, 20.711], [-2.688, 7.115, 21.21], [2.757, 3.143, 21.258], [-7.898, 11.155, 21.329], [-2.666, 4.853, 21.257], [-13.326, 12.932, 21.364], [-7.951, 8.879, 21.37], [-1.199, 3.078, 21.563], [-11.861, 11.123, 21.652], [-6.557, 7.088, 21.638], [1.04, 4.92, 22.219], [-9.67, 12.92, 22.316], [-4.331, 8.927, 22.269], [-4.025, 3.451, 22.276], [-14.659, 11.486, 22.442], [-9.278, 7.453, 22.451], [-6.22, 5.067, 22.427], [-0.824, 1.13, 22.419], [-11.547, 9.176, 22.433], [-1.745, 5.233, 23.195], [-12.437, 13.274, 23.276], [-7.042, 9.235, 23.298], [-4.505, 6.153, 23.241], [0.917, 2.157, 23.315], [-9.773, 10.127, 23.374], [0.136, 6.112, 23.869], [-10.806, 14.4, 24.232], [-5.309, 10.278, 24.204], [-2.264, 7.801, 24.152], [3.136, 3.9, 24.126], [-7.504, 11.878, 24.128], [-7.176, 6.395, 24.343], [-1.809, 2.436, 24.237], [-12.522, 10.46, 24.293]]}}, {"contact_face": "(310)", "contact_strains_percent": [5.7, -0.8], "area_angstrom2": 112.8, "formula": "Al35As56B28Ga28Pd79", "electron_barrier_eV": 1.04, "hole_barrier_eV": 0.7, "interface_energy_J_per_m2": 0.59, "rough_electron_barriers_at_the_semiconductors_upper_and_lower_faces_from_the_field_in_its_middle_eV": [0.94, 1.13], "k_mesh": [6, 2, 1], "largest_force_eV_per_angstrom": 0.087, "relaxation_settled": true, "thickest_mixed_layer_angstrom": 1.9, "contact_atoms": 107, "contact_atoms_over_3.6_angstrom_from_the_semiconductors": 58, "structure_from_the_learned_potential": {"lattice_angstrom": [[4.015, 4.015, 0.0], [-16.059, 12.044, 0.0], [-2.433, -0.979, 36.078]], "species": ["Pd", "Pd", "Pd", "Pd", "B", "B", "Pd", "Pd", "B", "Pd", "Pd", "B", "Pd", "Pd", "Pd", "B", "B", "Pd", "B", "Pd", "B", "Pd", "Pd", "Pd", "Pd", "Pd", "Pd", "Pd", "Pd", "Pd", "Pd", "Pd", "Al", "Al", "Pd", "Al", "Al", "Al", "Al", "Al", "As", "As", "As", "As", "As", "As", "As", "Ga", "Ga", "Ga", "Ga", "Ga", "Ga", "Ga", "As", "As", "As", "As", "As", "As", "As", "Al", "Al", "Al", "Al", "Al", "Al", "Al", "As", "As", "As", "As", "As", "As", "As", "Ga", "Ga", "Ga", "Ga", "Ga", "Ga", "Ga", "As", "As", "As", "As", "As", "As", "As", "Al", "Al", "Al", "Al", "Al", "Al", "Al", "As", "As", "As", "As", "As", "As", "As", "Ga", "Ga", "Ga", "Ga", "Ga", "Ga", "Ga", "As", "As", "As", "As", "As", "As", "As", "Al", "Al", "Al", "Al", "Al", "Al", "Al", "As", "As", "As", "As", "As", "As", "As", "Ga", "Ga", "Ga", "Ga", "Ga", "Ga", "Ga", "As", "As", "As", "As", "As", "As", "As", "Al", "Pd", "Pd", "Al", "Al", "Al", "Pd", "Al", "Al", "Pd", "Pd", "Pd", "Pd", "Pd", "Pd", "Al", "Pd", "B", "Pd", "Pd", "Pd", "B", "Pd", "B", "B", "Pd", "Pd", "Pd", "Pd", "Pd", "B", "Pd", "B", "Pd", "Pd", "B", "B", "Pd", "Pd", "Pd", "Pd", "B", "B", "Pd", "Pd", "Pd", "Pd", "Pd", "Pd", "Pd", "Pd", "B", "B", "Pd", "Pd", "Pd", "Pd", "Pd", "Pd", "B", "B", "B", "B", "Pd", "Pd", "Pd", "Pd", "Pd", "Pd", "B", "B", "Pd", "Pd", "Pd", "Pd", "Pd", "Pd", "Pd", "Pd", "B", "B"], "cartesian_positions_angstrom": [[-14.387, 12.311, -14.166], [-6.435, 6.145, -14.183], [1.472, 3.134, -14.181], [-6.801, 9.039, -14.189], [-4.652, 9.696, -14.039], [3.681, 3.817, -13.709], [-11.829, 13.797, -13.672], [-3.975, 7.807, -13.535], [-3.383, 2.946, -13.417], [-11.966, 11.035, -13.289], [-3.768, 5.039, -13.286], [-11.532, 8.87, -13.063], [-9.549, 9.643, -12.892], [-1.395, 6.604, -12.838], [-9.552, 12.596, -12.59], [-5.219, 6.422, -12.508], [-13.161, 12.727, -12.442], [-1.355, 3.734, -12.368], [-7.849, 8.617, -12.397], [1.165, 5.268, -12.236], [0.642, 3.255, -12.265], [-7.139, 10.945, -12.156], [-8.334, 6.567, -12.174], [0.049, 1.315, -11.95], [2.632, 2.815, -11.749], [-14.385, 11.215, -11.624], [-6.2, 4.875, -11.582], [-5.987, 8.271, -11.585], [-3.779, 6.578, -10.941], [-11.473, 9.389, -10.852], [-11.78, 12.447, -10.795], [-3.658, 3.663, -10.817], [-9.494, 10.962, -10.617], [-1.582, 5.54, -10.549], [-8.576, 8.605, -10.394], [-1.799, 2.146, -10.197], [-14.156, 13.215, -10.028], [-5.953, 10.367, -10.003], [-6.092, 6.499, -9.778], [-9.85, 13.794, -9.786], [0.081, 5.978, -8.717], [-12.112, 13.92, -8.585], [0.038, 1.919, -8.586], [-7.981, 10.233, -8.528], [-3.96, 6.107, -8.528], [-11.879, 10.028, -8.431], [-8.069, 6.116, -8.433], [-4.028, 3.989, -7.225], [0.033, 3.983, -7.166], [-12.096, 16.005, -7.133], [-8.053, 8.174, -7.086], [-12.052, 12.025, -7.049], [-3.987, 8.065, -7.045], [-8.045, 12.133, -6.984], [-14.093, 12.021, -5.684], [-10.027, 8.04, -5.629], [-10.062, 12.047, -5.62], [-1.953, 8.037, -5.677], [-6.026, 8.051, -5.664], [1.991, 3.999, -5.684], [-2.009, 4.006, -5.748], [-10.037, 14.051, -4.256], [-6.022, 10.037, -4.256], [-10.037, 10.037, -4.256], [-2.007, 6.022, -4.256], [-6.022, 6.022, -4.256], [-14.051, 14.051, -4.256], [-2.007, 2.007, -4.256], [-12.044, 10.037, -2.844], [-4.015, 10.037, -2.844], [-8.029, 10.037, -2.844], [0.0, 6.022, -2.844], [-4.015, 6.022, -2.844], [-12.044, 14.051, -2.844], [0.0, 2.007, -2.844], [-12.044, 12.044, -1.422], [-8.029, 8.029, -1.422], [-8.029, 12.044, -1.422], [-4.015, 4.015, -1.422], [-4.015, 8.029, -1.422], [0.0, 0.0, -1.422], [0.0, 4.015, -1.422], [-14.051, 12.044, 0.0], [-10.037, 8.029, 0.0], [-10.037, 12.044, 0.0], [-2.007, 8.029, 0.0], [-6.022, 8.029, 0.0], [2.007, 4.015, 0.0], [-2.007, 4.015, 0.0], [-10.037, 14.051, 1.411], [-6.022, 10.037, 1.411], [-10.037, 10.037, 1.411], [-2.007, 6.022, 1.411], [-6.022, 6.022, 1.411], [-14.051, 14.051, 1.411], [-2.007, 2.007, 1.411], [-12.044, 10.037, 2.822], [-4.015, 10.037, 2.822], [-8.029, 10.037, 2.822], [0.0, 6.022, 2.822], [-4.015, 6.022, 2.822], [-12.044, 14.051, 2.822], [0.0, 2.007, 2.822], [-12.044, 12.044, 4.245], [-8.029, 8.029, 4.245], [-8.029, 12.044, 4.245], [-4.015, 4.015, 4.245], [-4.015, 8.029, 4.245], [0.0, 0.0, 4.245], [0.0, 4.015, 4.245], [-14.049, 12.053, 5.704], [-10.041, 8.041, 5.669], [-10.036, 12.054, 5.695], [-2.011, 8.04, 5.641], [-6.026, 8.049, 5.652], [2.013, 3.978, 5.701], [-2.001, 3.965, 5.664], [-2.03, 6.01, 6.99], [-6.041, 6.039, 7.029], [-6.05, 10.049, 7.062], [-10.001, 10.037, 7.093], [-1.958, 1.968, 7.108], [-10.067, 14.064, 7.118], [-14.043, 14.036, 7.17], [-0.04, 6.019, 8.381], [-4.028, 6.048, 8.397], [-4.034, 10.054, 8.44], [-12.031, 10.026, 8.479], [-7.997, 9.977, 8.548], [0.017, 1.944, 8.632], [-12.031, 14.075, 8.639], [-4.08, 4.016, 9.746], [-4.018, 8.05, 9.809], [-0.083, 4.085, 9.866], [-7.984, 12.038, 9.874], [-11.968, 11.986, 9.938], [-7.959, 7.93, 9.984], [3.862, 3.986, 10.186], [-2.164, 3.984, 11.206], [-2.022, 8.187, 11.237], [-9.918, 11.986, 11.338], [-10.03, 7.95, 11.389], [-5.891, 7.894, 11.434], [1.764, 4.176, 11.507], [-13.451, 12.006, 11.93], [-2.453, 6.098, 12.315], [-1.477, 2.216, 12.78], [-15.804, 12.066, 12.752], [-9.754, 9.99, 12.789], [-6.205, 9.853, 12.842], [-10.428, 13.871, 12.873], [-7.938, 7.338, 13.02], [1.274, 2.384, 13.182], [-6.077, 5.544, 13.391], [-4.308, 7.291, 13.481], [-3.719, 4.115, 13.598], [-12.14, 10.506, 13.646], [-12.605, 13.336, 13.83], [-9.635, 11.941, 14.338], [-10.506, 8.11, 14.321], [0.945, 5.7, 14.481], [-1.561, 6.001, 14.495], [-0.579, 1.436, 14.549], [-7.986, 9.704, 14.694], [-0.374, 3.576, 14.976], [-5.026, 9.644, 15.019], [-8.476, 7.687, 15.024], [2.611, 3.588, 15.061], [-10.734, 10.243, 15.163], [-2.522, 4.292, 15.256], [-6.496, 7.172, 15.414], [-10.575, 14.35, 15.49], [-14.858, 13.133, 15.527], [-2.499, 8.266, 15.542], [-4.111, 5.816, 15.884], [-12.604, 13.897, 16.072], [-12.047, 11.834, 16.11], [-4.5, 7.943, 16.186], [-3.909, 3.132, 16.417], [-12.093, 9.107, 16.36], [-7.541, 11.072, 16.458], [0.45, 5.025, 16.714], [-1.45, 1.718, 16.771], [-9.459, 7.779, 16.858], [-9.583, 10.642, 16.869], [-1.644, 4.835, 17.063], [-5.47, 4.944, 17.355], [-13.509, 10.872, 17.347], [-6.912, 9.25, 17.357], [1.147, 3.232, 17.452], [-3.674, 9.571, 17.624], [-11.895, 15.4, 17.598], [-5.241, 7.115, 17.993], [-13.485, 13.017, 18.01], [-2.377, 7.198, 18.251], [-10.435, 13.114, 18.147], [-7.971, 7.682, 18.371], [0.232, 1.516, 18.294], [-7.758, 11.623, 18.717], [0.312, 5.66, 18.799], [-3.941, 4.656, 18.809], [-11.894, 10.639, 18.781], [-9.356, 9.289, 19.286], [-1.183, 3.269, 19.195], [-1.84, 5.386, 19.292], [-9.87, 11.403, 19.256], [-4.539, 8.549, 19.591], [-12.632, 14.567, 19.548], [2.837, 4.603, 19.548], [-5.272, 10.554, 19.555], [-6.516, 5.314, 20.131], [-14.555, 11.292, 20.031], [1.343, 2.223, 20.084], [-6.721, 8.157, 20.023], [-2.546, 2.268, 20.471], [-10.888, 8.448, 20.502], [-3.95, 6.804, 20.65], [-12.029, 12.866, 20.615], [-0.938, 6.81, 20.846], [-9.055, 12.92, 20.701], [-2.563, 4.424, 21.194], [-10.705, 10.572, 21.302], [0.542, 4.616, 21.492], [-7.692, 10.588, 21.354], [-4.82, 4.952, 21.367], [-12.964, 11.071, 21.491]]}, "structure_relaxed_in_r2scan": {"lattice_angstrom": [[4.015, 4.015, 0.0], [-16.059, 12.044, 0.0], [-2.413, -0.948, 36.082]], "species": ["Pd", "Pd", "Pd", "Pd", "B", "B", "Pd", "Pd", "B", "Pd", "Pd", "B", "Pd", "Pd", "Pd", "B", "B", "Pd", "B", "Pd", "B", "Pd", "Pd", "Pd", "Pd", "Pd", "Pd", "Pd", "Pd", "Pd", "Pd", "Pd", "Al", "Al", "Pd", "Al", "Al", "Al", "Al", "Al", "As", "As", "As", "As", "As", "As", "As", "Ga", "Ga", "Ga", "Ga", "Ga", "Ga", "Ga", "As", "As", "As", "As", "As", "As", "As", "Al", "Al", "Al", "Al", "Al", "Al", "Al", "As", "As", "As", "As", "As", "As", "As", "Ga", "Ga", "Ga", "Ga", "Ga", "Ga", "Ga", "As", "As", "As", "As", "As", "As", "As", "Al", "Al", "Al", "Al", "Al", "Al", "Al", "As", "As", "As", "As", "As", "As", "As", "Ga", "Ga", "Ga", "Ga", "Ga", "Ga", "Ga", "As", "As", "As", "As", "As", "As", "As", "Al", "Al", "Al", "Al", "Al", "Al", "Al", "As", "As", "As", "As", "As", "As", "As", "Ga", "Ga", "Ga", "Ga", "Ga", "Ga", "Ga", "As", "As", "As", "As", "As", "As", "As", "Al", "Pd", "Pd", "Al", "Al", "Al", "Pd", "Al", "Al", "Pd", "Pd", "Pd", "Pd", "Pd", "Pd", "Al", "Pd", "B", "Pd", "Pd", "Pd", "B", "Pd", "B", "B", "Pd", "Pd", "Pd", "Pd", "Pd", "B", "Pd", "B", "Pd", "Pd", "B", "B", "Pd", "Pd", "Pd", "Pd", "B", "B", "Pd", "Pd", "Pd", "Pd", "Pd", "Pd", "Pd", "Pd", "B", "B", "Pd", "Pd", "Pd", "Pd", "Pd", "Pd", "B", "B", "B", "B", "Pd", "Pd", "Pd", "Pd", "Pd", "Pd", "B", "B", "Pd", "Pd", "Pd", "Pd", "Pd", "Pd", "Pd", "Pd", "B", "B"], "cartesian_positions_angstrom": [[-14.377, 12.24, -14.159], [-6.446, 6.09, -14.157], [1.365, 3.081, -14.168], [-6.83, 9.048, -14.168], [-4.633, 9.68, -14.032], [3.665, 3.809, -13.758], [-11.919, 13.808, -13.702], [-4.009, 7.767, -13.578], [-3.377, 2.929, -13.482], [-11.95, 11.036, -13.246], [-3.757, 5.0, -13.269], [-11.562, 8.883, -13.045], [-9.546, 9.603, -12.872], [-1.424, 6.62, -12.883], [-9.592, 12.615, -12.662], [-5.193, 6.4, -12.481], [-13.199, 12.736, -12.423], [-1.373, 3.715, -12.3], [-7.827, 8.639, -12.324], [1.083, 5.297, -12.208], [0.624, 3.271, -12.21], [-7.172, 10.966, -12.116], [-8.367, 6.599, -12.186], [0.056, 1.301, -11.989], [2.608, 2.893, -11.739], [-14.393, 11.203, -11.616], [-6.245, 4.87, -11.607], [-5.961, 8.272, -11.582], [-3.743, 6.566, -10.943], [-11.532, 9.456, -10.88], [-11.777, 12.522, -10.793], [-3.716, 3.64, -10.788], [-9.504, 10.992, -10.638], [-1.502, 5.602, -10.566], [-8.635, 8.586, -10.364], [-1.776, 2.111, -10.2], [-14.167, 13.247, -10.053], [-5.932, 10.305, -9.989], [-6.055, 6.467, -9.791], [-9.85, 13.844, -9.734], [0.121, 5.976, -8.691], [-12.126, 13.91, -8.569], [0.049, 1.918, -8.562], [-7.952, 10.225, -8.535], [-3.932, 6.113, -8.52], [-11.862, 10.019, -8.416], [-8.038, 6.12, -8.433], [-4.019, 3.989, -7.223], [0.044, 3.976, -7.15], [-12.09, 16.012, -7.132], [-8.04, 8.173, -7.086], [-12.059, 12.011, -7.05], [-3.987, 8.07, -7.048], [-8.043, 12.117, -6.995], [-14.095, 12.024, -5.676], [-10.024, 8.037, -5.634], [-10.062, 12.046, -5.62], [-1.954, 8.036, -5.676], [-6.02, 8.049, -5.66], [2.0, 3.999, -5.677], [-2.006, 4.008, -5.737], [-10.037, 14.051, -4.256], [-6.022, 10.037, -4.256], [-10.037, 10.037, -4.256], [-2.007, 6.022, -4.256], [-6.022, 6.022, -4.256], [-14.051, 14.051, -4.256], [-2.007, 2.007, -4.256], [-12.044, 10.037, -2.844], [-4.015, 10.037, -2.844], [-8.029, 10.037, -2.844], [0.0, 6.022, -2.844], [-4.015, 6.022, -2.844], [-12.044, 14.051, -2.844], [0.0, 2.007, -2.844], [-12.044, 12.044, -1.422], [-8.029, 8.029, -1.422], [-8.029, 12.044, -1.422], [-4.015, 4.015, -1.422], [-4.015, 8.029, -1.422], [0.0, 0.0, -1.422], [0.0, 4.015, -1.422], [-14.051, 12.044, 0.0], [-10.037, 8.029, 0.0], [-10.037, 12.044, 0.0], [-2.007, 8.029, 0.0], [-6.022, 8.029, 0.0], [2.007, 4.015, 0.0], [-2.007, 4.015, 0.0], [-10.037, 14.051, 1.411], [-6.022, 10.037, 1.411], [-10.037, 10.037, 1.411], [-2.007, 6.022, 1.411], [-6.022, 6.022, 1.411], [-14.051, 14.051, 1.411], [-2.007, 2.007, 1.411], [-12.044, 10.037, 2.822], [-4.015, 10.037, 2.822], [-8.029, 10.037, 2.822], [0.0, 6.022, 2.822], [-4.015, 6.022, 2.822], [-12.044, 14.051, 2.822], [0.0, 2.007, 2.822], [-12.044, 12.044, 4.245], [-8.029, 8.029, 4.245], [-8.029, 12.044, 4.245], [-4.015, 4.015, 4.245], [-4.015, 8.029, 4.245], [0.0, 0.0, 4.245], [0.0, 4.015, 4.245], [-14.051, 12.056, 5.696], [-10.04, 8.045, 5.66], [-10.035, 12.054, 5.684], [-2.009, 8.044, 5.638], [-6.024, 8.054, 5.645], [2.01, 3.975, 5.694], [-2.003, 3.969, 5.657], [-2.03, 6.012, 6.991], [-6.026, 6.046, 7.034], [-6.042, 10.054, 7.062], [-10.006, 10.038, 7.091], [-1.966, 1.968, 7.103], [-10.055, 14.062, 7.11], [-14.049, 14.035, 7.173], [-0.039, 6.016, 8.382], [-4.014, 6.055, 8.405], [-4.021, 10.067, 8.43], [-12.028, 10.033, 8.474], [-8.0, 9.991, 8.532], [-0.002, 1.952, 8.625], [-12.025, 14.071, 8.617], [-4.082, 4.011, 9.751], [-4.011, 8.07, 9.817], [-0.113, 4.09, 9.876], [-7.985, 12.042, 9.872], [-11.975, 11.992, 9.936], [-7.955, 7.949, 9.982], [3.844, 3.982, 10.156], [-2.177, 4.0, 11.215], [-2.002, 8.2, 11.231], [-9.918, 11.995, 11.316], [-10.029, 7.956, 11.376], [-5.886, 7.913, 11.409], [1.737, 4.095, 11.484], [-13.421, 11.979, 11.925], [-2.513, 6.129, 12.314], [-1.51, 2.144, 12.76], [-15.791, 12.034, 12.657], [-9.749, 9.988, 12.779], [-6.201, 9.847, 12.835], [-10.41, 13.872, 12.878], [-7.914, 7.253, 13.034], [1.264, 2.336, 13.16], [-6.054, 5.485, 13.432], [-4.363, 7.31, 13.508], [-3.69, 4.113, 13.594], [-12.117, 10.498, 13.674], [-12.606, 13.346, 13.804], [-9.605, 11.942, 14.3], [-10.499, 8.065, 14.305], [0.957, 5.71, 14.53], [-1.538, 6.043, 14.479], [-0.553, 1.452, 14.54], [-7.993, 9.703, 14.679], [-0.401, 3.559, 14.926], [-5.038, 9.631, 15.04], [-8.494, 7.679, 15.004], [2.639, 3.592, 15.015], [-10.703, 10.247, 15.165], [-2.546, 4.339, 15.254], [-6.535, 7.163, 15.426], [-10.577, 14.272, 15.523], [-14.828, 13.107, 15.504], [-2.522, 8.245, 15.583], [-4.136, 5.813, 15.866], [-12.606, 13.917, 16.075], [-12.118, 11.837, 16.082], [-4.541, 7.942, 16.211], [-3.874, 3.128, 16.442], [-12.045, 9.111, 16.36], [-7.5, 11.081, 16.454], [0.481, 5.044, 16.74], [-1.388, 1.681, 16.79], [-9.431, 7.813, 16.862], [-9.595, 10.746, 16.84], [-1.619, 4.875, 17.021], [-5.497, 4.944, 17.363], [-13.533, 10.847, 17.351], [-6.901, 9.284, 17.364], [1.14, 3.213, 17.386], [-3.719, 9.515, 17.672], [-11.874, 15.379, 17.613], [-5.297, 7.081, 17.98], [-13.505, 13.029, 18.032], [-2.383, 7.164, 18.255], [-10.454, 13.082, 18.194], [-7.937, 7.654, 18.35], [0.272, 1.495, 18.317], [-7.746, 11.618, 18.736], [0.331, 5.529, 18.837], [-3.954, 4.665, 18.785], [-11.936, 10.624, 18.754], [-9.394, 9.31, 19.232], [-1.294, 3.229, 19.141], [-1.815, 5.373, 19.259], [-9.865, 11.408, 19.306], [-4.581, 8.57, 19.609], [-12.639, 14.553, 19.547], [2.904, 4.591, 19.592], [-5.236, 10.59, 19.604], [-6.506, 5.32, 20.139], [-14.524, 11.308, 20.053], [1.312, 2.319, 20.063], [-6.736, 8.199, 20.008], [-2.61, 2.292, 20.501], [-10.888, 8.477, 20.507], [-3.958, 6.839, 20.622], [-12.027, 12.89, 20.644], [-0.857, 6.871, 20.835], [-9.032, 12.933, 20.735], [-2.517, 4.512, 21.153], [-10.678, 10.599, 21.274], [0.485, 4.615, 21.543], [-7.685, 10.571, 21.329], [-4.818, 4.983, 21.366], [-12.967, 11.094, 21.496]]}}, {"contact_face": "(11-1)", "contact_strains_percent": [5.3, -4.8], "area_angstrom2": 96.7, "formula": "Al24As42B20Ga24Pd64", "electron_barrier_eV": 1.03, "hole_barrier_eV": 0.71, "interface_energy_J_per_m2": 0.62, "rough_electron_barriers_at_the_semiconductors_upper_and_lower_faces_from_the_field_in_its_middle_eV": [1.08, 0.98], "depth_of_the_deepest_atom_whose_bonding_differs_from_the_bulks_angstrom": 4.1, "k_mesh": [4, 2, 1], "largest_force_eV_per_angstrom": 0.075, "relaxation_settled": true, "thickest_mixed_layer_angstrom": 1.5, "contact_atoms": 84, "contact_atoms_over_3.6_angstrom_from_the_semiconductors": 40, "structure_from_the_learned_potential": {"lattice_angstrom": [[8.029, 0.0, 0.0], [0.0, 12.044, 0.0], [0.076, -1.171, 32.124]], "species": ["B", "B", "Pd", "Pd", "B", "B", "Pd", "Pd", "Pd", "Pd", "Pd", "Pd", "B", "Pd", "Pd", "Pd", "Pd", "Pd", "B", "Pd", "Pd", "Al", "Pd", "Al", "Pd", "Pd", "Al", "Pd", "Al", "Pd", "Al", "Al", "As", "As", "As", "As", "As", "As", "Ga", "Ga", "Ga", "Ga", "Ga", "Ga", "As", "As", "As", "As", "As", "As", "Al", "Al", "Al", "Al", "Al", "Al", "As", "As", "As", "As", "As", "As", "Ga", "Ga", "Ga", "Ga", "Ga", "Ga", "As", "As", "As", "As", "As", "As", "Al", "Al", "Al", "Al", "Al", "Al", "As", "As", "As", "As", "As", "As", "Ga", "Ga", "Ga", "Ga", "Ga", "Ga", "As", "As", "As", "As", "As", "As", "Al", "Al", "Al", "Al", "Al", "Al", "As", "As", "As", "As", "As", "As", "Pd", "Ga", "Ga", "Ga", "Pd", "Pd", "Pd", "Ga", "Pd", "Ga", "Ga", "B", "Pd", "Pd", "B", "Pd", "Pd", "Pd", "Pd", "Pd", "Pd", "Pd", "Pd", "Pd", "Pd", "Pd", "B", "B", "Pd", "Pd", "B", "B", "Pd", "Pd", "Pd", "Pd", "B", "B", "Pd", "Pd", "B", "B", "Pd", "Pd", "Pd", "Pd", "Pd", "Pd", "Pd", "Pd", "Pd", "Pd", "Pd", "Pd", "B", "B", "Pd", "Pd", "B", "B", "Pd", "Pd", "Pd", "Pd"], "cartesian_positions_angstrom": [[3.12, 2.517, -13.627], [7.261, 8.588, -13.527], [7.161, 6.436, -13.474], [3.164, 0.348, -13.513], [1.3, 6.069, -13.213], [5.262, 11.956, -13.53], [3.557, 9.62, -13.274], [7.432, 3.508, -13.319], [0.989, 10.724, -12.991], [2.175, 4.136, -12.765], [6.336, 10.299, -12.746], [5.032, 4.916, -12.583], [5.648, 2.992, -12.278], [0.901, 1.481, -12.203], [6.241, 0.996, -11.985], [5.417, 7.825, -11.844], [2.73, 7.194, -11.809], [0.048, 8.39, -11.489], [3.797, 8.983, -11.356], [3.658, 2.148, -11.424], [0.467, 5.603, -11.133], [2.154, 11.882, -11.055], [4.437, 11.129, -10.979], [1.367, 3.175, -10.505], [6.704, 3.489, -10.58], [3.314, 4.794, -10.386], [5.988, 6.001, -10.309], [7.736, 11.5, -10.42], [6.214, 9.488, -10.073], [2.238, 9.484, -10.077], [2.048, 6.819, -9.53], [5.893, 1.255, -9.613], [3.798, 1.958, -8.634], [0.034, 2.129, -8.592], [7.943, 6.042, -8.539], [4.171, 9.996, -8.57], [0.234, 9.933, -8.555], [4.216, 6.007, -8.422], [0.048, 12.002, -7.155], [3.997, 12.017, -7.138], [4.021, 3.927, -7.115], [3.975, 8.058, -7.072], [8.004, 4.044, -7.05], [7.948, 8.024, -7.067], [6.039, 0.003, -5.723], [6.004, 4.006, -5.648], [5.976, 8.036, -5.642], [2.021, -0.003, -5.677], [2.015, 4.016, -5.674], [1.964, 8.029, -5.672], [6.022, 10.037, -4.256], [6.022, 2.007, -4.256], [6.022, 6.022, -4.256], [2.007, 10.037, -4.256], [2.007, 2.007, -4.256], [2.007, 6.022, -4.256], [0.0, 10.037, -2.844], [0.0, 2.007, -2.844], [0.0, 6.022, -2.844], [4.015, 10.037, -2.844], [4.015, 2.007, -2.844], [4.015, 6.022, -2.844], [0.0, 0.0, -1.422], [8.029, 4.015, -1.422], [8.029, 8.029, -1.422], [4.015, 12.044, -1.422], [4.015, 4.015, -1.422], [4.015, 8.029, -1.422], [6.022, 0.0, 0.0], [6.022, 4.015, 0.0], [6.022, 8.029, 0.0], [2.007, 0.0, 0.0], [2.007, 4.015, 0.0], [2.007, 8.029, 0.0], [6.022, 10.037, 1.411], [6.022, 2.007, 1.411], [6.022, 6.022, 1.411], [2.007, 10.037, 1.411], [2.007, 2.007, 1.411], [2.007, 6.022, 1.411], [0.0, 10.037, 2.822], [0.0, 2.007, 2.822], [0.0, 6.022, 2.822], [4.015, 10.037, 2.822], [4.015, 2.007, 2.822], [4.015, 6.022, 2.822], [0.0, 0.0, 4.245], [8.029, 4.015, 4.245], [8.029, 8.029, 4.245], [4.015, 12.044, 4.245], [4.015, 4.015, 4.245], [4.015, 8.029, 4.245], [6.004, -0.08, 5.639], [6.031, 3.943, 5.693], [6.027, 8.032, 5.723], [2.01, 0.024, 5.647], [2.006, 4.051, 5.674], [2.013, 8.09, 5.676], [2.005, 6.086, 7.055], [1.996, 2.031, 7.05], [6.047, 5.97, 7.072], [5.998, 1.873, 7.064], [2.105, 10.099, 7.102], [5.98, 10.05, 7.187], [3.977, 1.832, 8.452], [4.015, 6.095, 8.453], [8.02, 1.724, 8.438], [0.075, 10.373, 8.499], [0.043, 5.95, 8.537], [3.95, 10.336, 8.776], [6.014, 9.059, 9.618], [3.876, 3.948, 9.586], [0.627, 8.207, 9.548], [7.376, 3.543, 9.845], [0.535, 0.091, 10.278], [3.514, 0.358, 10.399], [1.423, 4.962, 10.535], [4.668, 6.932, 10.712], [7.234, 6.733, 10.955], [6.05, 11.146, 11.081], [2.644, 10.175, 11.127], [1.912, 1.386, 11.288], [5.565, 4.481, 11.381], [2.155, 7.744, 11.479], [7.66, 4.719, 11.753], [5.812, 1.657, 11.598], [8.014, 9.566, 11.655], [3.155, 3.037, 11.745], [0.394, 2.584, 12.014], [4.829, 8.899, 12.133], [3.536, 5.814, 12.748], [7.57, 11.969, 12.918], [4.627, 11.503, 13.071], [2.195, 0.6, 13.172], [0.809, 5.493, 13.199], [6.164, 6.619, 13.374], [4.469, 4.051, 13.41], [0.4, 10.093, 13.613], [2.554, 9.665, 13.609], [6.697, 3.793, 13.741], [2.464, 7.395, 13.686], [6.613, 1.652, 13.587], [4.533, 2.086, 14.068], [0.455, 8.039, 14.068], [6.395, 9.703, 14.367], [2.41, 3.684, 14.454], [0.437, 4.277, 14.955], [4.31, 10.196, 14.75], [0.371, 1.973, 14.96], [4.298, 7.938, 14.897], [2.544, 1.63, 15.08], [6.506, 7.683, 15.144], [0.766, 11.14, 15.318], [4.686, 5.066, 15.298], [2.145, 6.336, 15.514], [6.196, 0.388, 15.379], [3.46, 11.853, 15.744], [7.404, 5.829, 15.843], [6.328, 3.154, 16.434], [2.349, 9.129, 16.433], [7.634, 8.562, 16.746], [3.578, 2.579, 16.714], [1.075, 3.9, 16.975], [5.097, 9.827, 16.786], [7.333, 1.294, 16.937], [3.308, 7.268, 17.049], [1.46, 0.94, 17.262], [5.447, 6.983, 17.318], [1.414, 10.727, 17.408], [5.506, 4.775, 17.42], [3.458, 5.183, 17.78], [7.379, 11.278, 17.648], [5.223, 0.924, 17.986], [1.337, 6.895, 18.118]]}, "structure_relaxed_in_r2scan": {"lattice_angstrom": [[8.029, 0.0, 0.0], [0.0, 12.044, 0.0], [0.071, -1.188, 32.089]], "species": ["B", "B", "Pd", "Pd", "B", "B", "Pd", "Pd", "Pd", "Pd", "Pd", "Pd", "B", "Pd", "Pd", "Pd", "Pd", "Pd", "B", "Pd", "Pd", "Al", "Pd", "Al", "Pd", "Pd", "Al", "Pd", "Al", "Pd", "Al", "Al", "As", "As", "As", "As", "As", "As", "Ga", "Ga", "Ga", "Ga", "Ga", "Ga", "As", "As", "As", "As", "As", "As", "Al", "Al", "Al", "Al", "Al", "Al", "As", "As", "As", "As", "As", "As", "Ga", "Ga", "Ga", "Ga", "Ga", "Ga", "As", "As", "As", "As", "As", "As", "Al", "Al", "Al", "Al", "Al", "Al", "As", "As", "As", "As", "As", "As", "Ga", "Ga", "Ga", "Ga", "Ga", "Ga", "As", "As", "As", "As", "As", "As", "Al", "Al", "Al", "Al", "Al", "Al", "As", "As", "As", "As", "As", "As", "Pd", "Ga", "Ga", "Ga", "Pd", "Pd", "Pd", "Ga", "Pd", "Ga", "Ga", "B", "Pd", "Pd", "B", "Pd", "Pd", "Pd", "Pd", "Pd", "Pd", "Pd", "Pd", "Pd", "Pd", "Pd", "B", "B", "Pd", "Pd", "B", "B", "Pd", "Pd", "Pd", "Pd", "B", "B", "Pd", "Pd", "B", "B", "Pd", "Pd", "Pd", "Pd", "Pd", "Pd", "Pd", "Pd", "Pd", "Pd", "Pd", "Pd", "B", "B", "Pd", "Pd", "B", "B", "Pd", "Pd", "Pd", "Pd"], "cartesian_positions_angstrom": [[3.103, 2.506, -13.562], [7.269, 8.598, -13.522], [7.173, 6.464, -13.462], [3.156, 0.336, -13.527], [1.324, 6.061, -13.207], [5.254, 11.966, -13.485], [3.556, 9.593, -13.266], [7.413, 3.537, -13.255], [0.996, 10.72, -13.007], [2.173, 4.144, -12.743], [6.362, 10.32, -12.747], [5.032, 4.948, -12.582], [5.61, 3.013, -12.226], [0.913, 1.474, -12.228], [6.234, 1.008, -11.947], [5.424, 7.862, -11.853], [2.744, 7.148, -11.793], [0.067, 8.413, -11.479], [3.782, 8.954, -11.327], [3.634, 2.116, -11.387], [0.456, 5.606, -11.122], [2.163, 11.893, -11.054], [4.421, 11.126, -11.025], [1.339, 3.178, -10.524], [6.638, 3.548, -10.523], [3.347, 4.698, -10.321], [5.987, 6.04, -10.316], [7.788, 11.502, -10.438], [6.202, 9.505, -10.082], [2.251, 9.5, -10.068], [2.063, 6.789, -9.524], [5.886, 1.243, -9.587], [3.771, 1.945, -8.628], [0.032, 2.148, -8.599], [7.944, 6.036, -8.527], [4.207, 10.01, -8.566], [0.233, 9.912, -8.571], [4.238, 6.018, -8.427], [0.053, 11.989, -7.182], [4.001, 12.012, -7.142], [4.027, 3.932, -7.136], [3.97, 8.069, -7.078], [8.009, 4.045, -7.047], [7.945, 8.022, -7.071], [6.046, 0.005, -5.727], [6.003, 4.003, -5.652], [5.973, 8.038, -5.645], [2.02, -0.005, -5.684], [2.023, 4.016, -5.68], [1.96, 8.027, -5.672], [6.022, 10.037, -4.256], [6.022, 2.007, -4.256], [6.022, 6.022, -4.256], [2.007, 10.037, -4.256], [2.007, 2.007, -4.256], [2.007, 6.022, -4.256], [0.0, 10.037, -2.844], [0.0, 2.007, -2.844], [0.0, 6.022, -2.844], [4.015, 10.037, -2.844], [4.015, 2.007, -2.844], [4.015, 6.022, -2.844], [0.0, 0.0, -1.422], [8.029, 4.015, -1.422], [8.029, 8.029, -1.422], [4.015, 12.044, -1.422], [4.015, 4.015, -1.422], [4.015, 8.029, -1.422], [6.022, 0.0, 0.0], [6.022, 4.015, 0.0], [6.022, 8.029, 0.0], [2.007, 0.0, 0.0], [2.007, 4.015, 0.0], [2.007, 8.029, 0.0], [6.022, 10.037, 1.411], [6.022, 2.007, 1.411], [6.022, 6.022, 1.411], [2.007, 10.037, 1.411], [2.007, 2.007, 1.411], [2.007, 6.022, 1.411], [0.0, 10.037, 2.822], [0.0, 2.007, 2.822], [0.0, 6.022, 2.822], [4.015, 10.037, 2.822], [4.015, 2.007, 2.822], [4.015, 6.022, 2.822], [0.0, 0.0, 4.245], [8.029, 4.015, 4.245], [8.029, 8.029, 4.245], [4.015, 12.044, 4.245], [4.015, 4.015, 4.245], [4.015, 8.029, 4.245], [5.999, -0.082, 5.647], [6.031, 3.957, 5.687], [6.022, 8.035, 5.707], [2.003, 0.008, 5.65], [2.01, 4.025, 5.667], [2.015, 8.07, 5.672], [2.036, 6.052, 7.051], [1.966, 2.011, 7.076], [6.05, 5.985, 7.079], [5.988, 1.887, 7.066], [2.108, 10.071, 7.11], [5.954, 10.032, 7.197], [3.968, 1.857, 8.44], [4.031, 6.105, 8.455], [7.981, 1.76, 8.461], [0.064, 10.371, 8.496], [0.073, 5.951, 8.513], [3.921, 10.254, 8.802], [6.048, 9.092, 9.639], [3.874, 3.943, 9.587], [0.585, 8.199, 9.538], [7.422, 3.648, 9.794], [0.531, 0.09, 10.272], [3.566, 0.378, 10.433], [1.486, 5.012, 10.577], [4.722, 6.949, 10.7], [7.291, 6.735, 11.008], [6.059, 11.204, 11.05], [2.584, 10.227, 11.111], [1.933, 1.376, 11.28], [5.58, 4.505, 11.373], [2.184, 7.757, 11.459], [7.689, 4.682, 11.734], [5.794, 1.699, 11.645], [8.042, 9.6, 11.639], [3.181, 3.048, 11.774], [0.404, 2.586, 11.976], [4.812, 8.931, 12.11], [3.54, 5.832, 12.727], [7.566, 11.986, 12.933], [4.679, 11.506, 13.111], [2.214, 0.611, 13.189], [0.816, 5.493, 13.205], [6.151, 6.663, 13.388], [4.45, 4.059, 13.387], [0.381, 10.084, 13.606], [2.556, 9.691, 13.586], [6.695, 3.807, 13.724], [2.442, 7.403, 13.663], [6.6, 1.646, 13.631], [4.531, 2.093, 14.092], [0.46, 8.034, 14.077], [6.402, 9.688, 14.37], [2.42, 3.694, 14.469], [0.452, 4.254, 14.944], [4.307, 10.181, 14.744], [0.347, 1.988, 14.939], [4.274, 7.949, 14.901], [2.51, 1.645, 15.109], [6.447, 7.676, 15.191], [0.756, 11.14, 15.311], [4.702, 5.064, 15.272], [2.146, 6.335, 15.508], [6.202, 0.382, 15.408], [3.479, 11.856, 15.717], [7.43, 5.821, 15.81], [6.292, 3.141, 16.447], [2.354, 9.147, 16.434], [7.656, 8.556, 16.728], [3.581, 2.58, 16.74], [1.048, 3.875, 16.966], [5.109, 9.823, 16.789], [7.357, 1.319, 16.96], [3.318, 7.255, 17.023], [1.46, 0.957, 17.217], [5.469, 6.975, 17.268], [1.393, 10.744, 17.382], [5.488, 4.752, 17.478], [3.45, 5.182, 17.736], [7.376, 11.29, 17.654], [5.208, 0.92, 18.003], [1.347, 6.881, 18.115]]}}], "notes_on_the_results": {"notes": ["in 2 of its 4 cells the two crystals have mixed, so the interface isn't abrupt: the barrier there is that of the mixed layer found, and not of the contact's own crystal and face, and the interface energy includes the heat of that reaction, as far as this thin cell and short search let it go", "the search could add or remove atoms at the chemical potentials given, as if from a reservoir, and the interface energy includes what that gained; had the two crystals been their only source, with pure elements left over or the alloy's proportions shifted, the same cells would give 1.01 J/m², or less if those elements reacted in turn", "along (001) this ordered alloy is a stack of pure planes, and the search tried only three of each face's four endings, so which parent compound's layer meets the contact, and a surplus of up to a plane, may come from that limit or from only a slight preference"]}, "run_times": ["structure search with the learned potential PET-MAD, 4 runs (174 to 253 atoms): 1,044 to 1,533 s each on 16 vCPUs (AMD EPYC).", "r²SCAN relaxation in our DFT code, 2 runs (174 to 209 atoms): 387 to 1,115 s each on 16 vCPUs (AMD EPYC).", "r²SCAN single point in our DFT code (209 atoms): 573 s on 60 vCPUs (Intel Xeon).", "r²SCAN relaxation in our DFT code, 2 runs (226 to 253 atoms): 460 to 628 s each on 60 vCPUs (AMD EPYC).", "r²SCAN single point in our DFT code, 2 runs (226 to 253 atoms): 235 to 326 s each on 60 vCPUs (AMD EPYC).", "r²SCAN single point in our DFT code (174 atoms): 357 s on 16 vCPUs (AMD EPYC)."]}